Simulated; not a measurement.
{"formula": "Hf6ZrTi2", "space_group": "P6/mmm", "property": "orbital make-up of the electronic states", "method": {"name": "r²SCAN, with Löwdin's projections of the states", "program": "our DFT code", "known_error": "In our tests on 61 crystals, our DFT code and VASP agreed within 0.05 eV on a centre and 1 point on a share nine times in ten, but another choice of orbitals often changes a share by 10 to 60% of itself, and typically moves a centre by 0.1 eV, or by 0.3 for an early metal's d and 0.7 for a metal's p."}, "notes": ["Our DFT code projects the states on free atoms' orbitals, made orthogonal by Löwdin's method, and our own script averages over energy, so counts and shares are approximate.", "A shell's centre is the mean energy of the middle 80% of its filled states, over all its element's atoms, and its marks are the means around their 10% and 90% points. Its count includes its share of the bonds, so a formally empty shell has one too.", "Energies are from the Fermi level, and states are counted down to −17 eV. A shell may have gaps between its marks, so its centre is a mean and needn't be a level. Weight in a distant band can pull a mark far out, and the centre too.", "Densities of states are of both spins, and are converged to about 5%, except beside narrow peaks and in dips. Those at the Fermi level are averaged over about 0.1 eV, so beside a steep edge they take in its tail.", "The rest of the states lies in shells that aren't named, such as most elements' outer s, or in no orbital, as between the atoms. Most metals' empty p shells aren't projected on, so their neighbours' counts and shares take in part of that weight.", "These states are calculated without spin–orbit coupling, which would split Hf 5d.", "The remaining notes are on the crystal's structure and ground state.", "r²SCAN can give a metal moments that are too large, or that the real one lacks, and can choose the wrong order."], "structure": {"cell": {"a": 4.927, "c": 9.147}, "sites": [["Hf", "2e", 0, 0, 0.3372], ["Hf", "4h", "1/3", "2/3", 0.1731], ["Zr", "1a", 0, 0, 0], ["Ti", "2d", "1/3", "2/3", 0.5]], "relaxed_in": "r²SCAN", "starting_structure": "a calculated one from the Alexandria database"}, "values": {"filled_shells": {"Hf 5d": {"electrons_per_atom": 3.1, "centre_eV": -1.67, "lower_mark_eV": -3.2, "upper_mark_eV": -0.5}, "Zr 4d": {"electrons_per_atom": 2.9, "centre_eV": -1.84, "lower_mark_eV": -3.4, "upper_mark_eV": -0.6}, "Ti 3d": {"electrons_per_atom": 2.9, "centre_eV": -1.17, "lower_mark_eV": -2.7, "upper_mark_eV": -0.4}}, "states_at_the_fermi_level_per_eV_per_atom": 0.72, "mean_states_per_eV_per_atom_in_ranges_from_the_fermi_level": {"−1.5 to 0 eV": 1.15, "−0.3 to 0 eV": 0.59, "0 to 0.3 eV": 0.87, "0 to 1.5 eV": 1.25}, "shares_at_the_fermi_level_percent": {"Hf 5d": 52, "Ti 3d": 22, "Zr 4d": 9, "the rest": 16}, "states_at_the_fermi_level_per_eV_per_atom_of_its_element": {"Hf 5d": 0.56, "Zr 4d": 0.61, "Ti 3d": 0.72}}, "ground_state": {"method": "r²SCAN", "program": "our DFT code", "energy_above_hull_meV_per_atom": 60, "magnetic_order": "antiferromagnetic"}, "notes_on_the_results": {"notes": ["Within 1.5 eV of the Fermi level the density of states, per eV and atom and averaged over about 0.1 eV, is highest (1.84) at −0.70 eV. It stays above half of that from −2.03 to −0.48 eV, which reaches beyond those 1.5 eV. Within 1.5 eV of the Fermi level it is lowest (0.47) at −0.30 eV."]}, "run_times": {"this_property": ["Our DFT code, r²SCAN single point with density of states (9 atoms, 256 k-points, 1,575-point k-mesh for the density of states, spin-polarised): 89 s on 16 vCPUs (Intel Xeon)."]}}